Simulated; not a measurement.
{"material": "amorphous SiO₂/largely crystalline HfO₂ with an oxide layer of 50% Ca and 50% Ta", "family": "dipole layers between amorphous silica and largely crystalline hafnia", "design": {"dopant": "Ta", "codopant": "Ca", "share": 50}, "added_cations_1e14_per_cm2": {"Ca": 3.63, "Ta": 3.63}, "method": "Learned potentials made this structure. NEP89 quenched the two films, and PET-MAD relaxed them, and then, with every mass set to 25 u, melted the middle of the stack at 5000 K, held it at 3200 K for 4.5 ps, cooled it to 1400 K in 9 ps and then to 100 K, and relaxed it. r²SCAN at 500 eV (PAW, Γ point, dipole correction) then relaxed it for up to 12 steps, towards 0.12 eV/Å. Atoms tagged 0 stayed where the potentials put them, and those tagged 2 moved as one body. The undoped stacks' and crystalline oxides' values were calculated beforehand in the DFT code, with the same PAW files. A threshold shift is the vacuum step of a blank, which is the same stack with a layer of HfO₂, less this stack's.", "check_against_measurements": "This method missed its check: for six elements, differences between mean shifts were 0.32 V off, where 0.25 was allowed and predicting no change gives 0.44. That supports a large change's direction, and not its size. The other quantities are unchecked. No measured shift was compared for Ca.", "limits": "There is no silicon channel, gate metal or fixed charge, and the layer was put at the interface by hand. The potentials have no explicit long-range electrostatics. PET-MAD's energies favour large dipoles more than r²SCAN's do, so it probably exaggerates differences between layers. The slab's free faces can set its gap. The melt's height is fixed by an assumed volume for each oxide, which the added thickness mostly repeats.", "note": "This is one small glass. Its step scatters from glass to glass by 0.6 to 1.2 V, depending on the layer, so only the mean of many is a prediction. A state's shares are as the DFT code divides it among the atoms, and another division would give other shares.", "zero_of_the_shifts": "The blank only adds HfO₂ to HfO₂, which should shift nothing, yet its vacuum step lies 0.26 ± 0.05 V from that of the stack with no layer, for an unknown cause. So the zero of these shifts is unsure by about that much, and those from the blank were mostly more negative than the measured ones.", "threshold_shift_of_all_cells_V": {"mean": -0.554, "standard_error": 0.076, "cells": 128, "mean_from_the_stack_with_no_layer": -0.289}, "r2SCAN": {"vacuum_step_hafnia_less_silica_eV": -0.759, "slab_gap_eV": 3.593, "highest_filled_state_shares": {"O": 0.95, "Si": 0.0, "Hf": 0.03, "Ca": 0.01, "Ta": 0.01}, "lowest_empty_state_shares": {"O": 0.38, "Si": 0.01, "Hf": 0.18, "Ca": 0.01, "Ta": 0.44}, "threshold_shift_V": -0.863, "largest_force_left_eV_per_angstrom": 0.082, "dopants": {"Ca": {"effective_coordination_number": 5.17, "oxygen_bond_angstrom": 2.36, "share_of_its_oxygens_on_Si": 0.25, "share_of_its_oxygens_on_Hf": 0.56}, "Ta": {"effective_coordination_number": 5.03, "oxygen_bond_angstrom": 1.948, "share_of_its_oxygens_on_Si": 0.25, "share_of_its_oxygens_on_Hf": 0.6}}, "Si_O_Si_bridges": 45, "oxygens_on_one_Si": 6, "O_O_bonds": 0}, "structure_from_the_learned_potentials": {"cell_angstrom": [10.5, 10.5, 29.0], "elements": "O Si O Si O O O Si Si Si Si O O O O O O O Si O O O O O O O O Si Si O O O Si Si Si Si O O O O O Si O Si Si O O Si O O O Si Si Si O O Si O O O O O O O O O O Si Si O O Si O O O O Hf O Hf O Hf O O O O O O O Hf O O O O Hf O Hf Hf Hf Hf Hf O O O O O O O O Hf Hf O O O O O O O O Hf Hf O O Hf O Hf O O Hf O Hf O Hf O O Hf O Hf O Hf Hf O Hf O O O Ca O O O Ca O Ca O Ta O O Ca O O O Ta Ta Ta O O O", "tags": "1110001101110111100011001101110100101100111100011110000000010000010000011221121111111212211212212211222212111121112221121222222221121121221211221111111111111111111111", "positions_angstrom": [[8.737, 2.352, 12.663], [1.943, 2.467, 11.8], [7.28, 2.146, 10.283], [8.991, 2.382, 6.364], [5.299, 9.043, 7.263], [9.316, 6.219, 5.278], [0.507, 2.278, 11.048], [9.46, 1.06, 13.381], [4.609, 7.704, 7.846], [1.902, 5.329, 11.2], [7.286, 2.294, 11.898], [1.424, 0.02, 10.183], [9.418, 9.768, 7.625], [10.124, 0.181, 12.189], [7.285, 5.315, 9.993], [3.009, 6.508, 11.203], [4.394, 5.141, 9.482], [3.86, 3.095, 8.151], [1.38, 1.75, 6.723], [6.755, 5.609, 5.27], [2.189, 4.066, 12.179], [4.641, 7.724, 9.467], [10.026, 8.776, 5.277], [5.055, 3.831, 6.012], [6.5, 3.743, 12.061], [9.247, 0.738, 9.673], [8.08, 2.36, 7.718], [4.413, 6.449, 10.435], [10.093, 7.061, 10.794], [8.994, 7.803, 11.699], [10.437, 7.407, 7.476], [6.444, 1.166, 12.661], [5.292, 5.45, 5.944], [2.692, 6.386, 6.295], [2.622, 0.896, 9.453], [8.342, 5.941, 8.904], [5.49, 6.22, 11.586], [9.709, 5.842, 9.766], [0.071, 2.704, 6.636], [8.96, 0.892, 5.659], [1.9, 4.57, 9.741], [0.033, 0.743, 10.698], [0.648, 6.232, 11.693], [8.052, 7.529, 12.983], [9.948, 10.167, 6.127], [8.339, 5.241, 7.463], [8.464, 3.611, 5.445], [7.83, 1.33, 8.998], [8.425, 0.128, 14.212], [4.611, 0.183, 14.179], [2.259, 1.688, 13.133], [4.161, 2.634, 6.629], [5.199, 0.071, 7.778], [8.218, 5.172, 5.844], [0.951, 0.298, 6.125], [2.693, 2.35, 5.957], [10.4, 7.28, 5.845], [2.547, 5.174, 7.388], [3.906, 0.121, 8.756], [10.478, 8.346, 9.834], [8.208, 7.57, 8.744], [5.4, 6.366, 7.311], [3.919, 6.022, 5.261], [6.625, 0.3, 8.486], [1.715, 1.569, 8.286], [3.075, 1.969, 10.634], [4.995, 1.237, 6.652], [9.597, 8.398, 8.475], [3.162, 4.442, 8.716], [3.12, 7.67, 7.189], [1.366, 6.71, 5.443], [6.797, 5.28, 11.56], [2.459, 0.952, 18.131], [1.855, 9.586, 23.735], [1.856, 6.088, 23.739], [6.885, 0.67, 15.967], [4.363, 4.231, 19.457], [1.853, 2.586, 23.736], [6.562, 9.58, 17.52], [8.119, 6.125, 19.88], [4.039, 0.829, 19.575], [2.468, 4.708, 18.846], [3.089, 2.61, 19.902], [5.258, 6.158, 20.118], [2.514, 5.742, 16.334], [4.26, 4.338, 21.726], [5.358, 0.626, 18.065], [9.509, 4.344, 21.724], [3.006, 7.837, 23.311], [5.346, 9.595, 20.156], [2.311, 9.393, 16.328], [9.513, 7.836, 21.726], [6.866, 8.62, 13.126], [3.002, 0.837, 23.308], [6.781, 0.839, 21.922], [1.225, 6.044, 17.861], [0.42, 9.586, 22.206], [5.67, 6.088, 22.21], [4.083, 8.046, 19.672], [9.384, 7.746, 19.663], [9.506, 0.843, 21.723], [1.535, 4.338, 21.921], [9.546, 9.59, 23.674], [9.544, 2.591, 23.675], [8.202, 2.507, 19.742], [9.548, 6.088, 23.681], [7.699, 6.532, 16.68], [0.18, 6.151, 19.968], [1.546, 9.576, 18.062], [9.058, 4.348, 19.6], [6.785, 4.34, 21.92], [4.839, 3.176, 17.666], [10.438, 6.041, 16.13], [4.821, 5.536, 17.814], [4.256, 0.838, 21.725], [7.107, 6.088, 23.738], [4.297, 9.589, 23.683], [2.456, 7.582, 18.46], [6.709, 2.363, 18.201], [8.252, 0.839, 23.307], [2.828, 9.653, 19.74], [4.297, 6.086, 23.679], [8.256, 7.837, 23.31], [1.54, 7.838, 21.92], [3.002, 4.336, 23.31], [7.104, 2.59, 23.737], [6.787, 7.837, 21.921], [5.666, 2.589, 22.209], [7.106, 9.587, 23.736], [9.463, 0.919, 19.561], [7.244, 4.369, 18.428], [5.668, 9.587, 22.21], [0.234, 2.455, 20.007], [10.401, 9.59, 19.991], [0.417, 2.588, 22.206], [4.107, 2.993, 15.044], [8.254, 4.339, 23.309], [1.531, 0.837, 21.919], [1.629, 2.831, 18.484], [0.419, 6.089, 22.21], [5.59, 2.54, 20.029], [6.604, 6.35, 18.426], [4.262, 7.844, 21.728], [4.294, 2.588, 23.678], [10.398, 0.642, 17.633], [4.506, 2.273, 13.074], [10.413, 7.88, 17.829], [8.655, 9.313, 16.46], [10.234, 1.539, 14.78], [10.327, 3.779, 15.804], [4.896, 5.64, 15.189], [2.67, 1.167, 15.436], [7.696, 5.946, 12.724], [8.907, 0.786, 16.212], [1.817, 3.08, 16.529], [5.234, 8.059, 18.018], [3.92, 7.622, 16.116], [9.0, 7.567, 14.299], [10.427, 4.273, 18.111], [7.668, 8.284, 18.749], [4.008, 4.464, 16.2], [9.173, 7.439, 16.16], [6.334, 10.126, 14.306], [8.452, 2.54, 16.704], [7.925, 0.528, 18.269], [5.932, 8.859, 15.675]]}, "structure_after_r2SCAN": {"cell_angstrom": [10.5, 10.5, 29.0], "elements": "O Si O Si O O O Si Si Si Si O O O O O O O Si O O O O O O O O Si Si O O O Si Si Si Si O O O O O Si O Si Si O O Si O O O Si Si Si O O Si O O O O O O O O O O Si Si O O Si O O O O Hf O Hf O Hf O O O O O O O Hf O O O O Hf O Hf Hf Hf Hf Hf O O O O O O O O Hf Hf O O O O O O O O Hf Hf O O Hf O Hf O O Hf O Hf O Hf O O Hf O Hf O Hf Hf O Hf O O O Ca O O O Ca O Ca O Ta O O Ca O O O Ta Ta Ta O O O", "tags": "1110001101110111100011001101110100101100111100011110000000010000010000011221121111111212211212212211222212111121112221121222222221121121221211221111111111111111111111", "positions_angstrom": [[8.688, 2.221, 12.654], [1.829, 2.439, 11.754], [7.288, 2.134, 10.262], [8.991, 2.382, 6.364], [5.299, 9.043, 7.263], [9.316, 6.219, 5.278], [0.429, 2.243, 10.948], [9.381, 0.87, 13.298], [4.609, 7.704, 7.846], [1.885, 5.312, 11.211], [7.238, 2.222, 11.879], [1.421, -0.013, 10.143], [9.418, 9.768, 7.625], [10.08, 0.068, 12.082], [7.295, 5.266, 9.962], [3.038, 6.445, 11.26], [4.396, 5.131, 9.477], [3.86, 3.095, 8.151], [1.38, 1.75, 6.723], [6.755, 5.609, 5.27], [2.063, 4.019, 12.174], [4.612, 7.707, 9.469], [10.026, 8.776, 5.277], [5.055, 3.831, 6.012], [6.47, 3.677, 12.032], [9.225, 0.687, 9.621], [8.08, 2.36, 7.718], [4.419, 6.427, 10.445], [10.098, 7.048, 10.756], [8.931, 7.755, 11.586], [10.437, 7.407, 7.476], [6.377, 1.064, 12.56], [5.292, 5.45, 5.944], [2.692, 6.386, 6.295], [2.613, 0.881, 9.444], [8.342, 5.941, 8.904], [5.533, 6.194, 11.553], [9.73, 5.828, 9.726], [0.071, 2.704, 6.636], [8.96, 0.892, 5.659], [1.907, 4.574, 9.742], [0.009, 0.687, 10.632], [0.648, 6.248, 11.676], [8.039, 7.429, 12.889], [9.948, 10.167, 6.127], [8.339, 5.241, 7.463], [8.464, 3.611, 5.445], [7.826, 1.322, 8.983], [8.304, -0.068, 14.058], [4.454, -0.048, 13.917], [2.082, 1.583, 13.042], [4.161, 2.634, 6.629], [5.199, 0.071, 7.778], [8.218, 5.172, 5.844], [0.951, 0.298, 6.125], [2.693, 2.35, 5.957], [10.4, 7.28, 5.845], [2.547, 5.174, 7.388], [3.906, 0.121, 8.756], [10.5, 8.341, 9.816], [8.208, 7.57, 8.744], [5.4, 6.366, 7.311], [3.919, 6.022, 5.261], [6.625, 0.3, 8.486], [1.715, 1.569, 8.286], [3.028, 1.967, 10.626], [4.995, 1.237, 6.652], [9.597, 8.398, 8.475], [3.162, 4.442, 8.716], [3.12, 7.67, 7.189], [1.366, 6.71, 5.443], [6.798, 5.198, 11.526], [2.292, 0.652, 17.909], [1.681, 9.26, 23.506], [1.682, 5.762, 23.51], [6.708, 0.432, 15.788], [4.198, 3.918, 19.245], [1.68, 2.259, 23.506], [6.382, 9.262, 17.335], [7.955, 5.798, 19.644], [3.87, 0.525, 19.352], [2.317, 4.406, 18.613], [2.914, 2.304, 19.694], [5.099, 5.841, 19.882], [2.33, 5.485, 16.113], [4.086, 4.012, 21.496], [5.183, 0.312, 17.844], [9.336, 4.017, 21.495], [2.832, 7.51, 23.082], [5.205, 9.262, 19.91], [2.13, 9.082, 16.137], [9.34, 7.509, 21.497], [6.802, 8.452, 12.99], [2.829, 0.51, 23.079], [6.607, 0.512, 21.693], [1.072, 5.739, 17.641], [0.246, 9.26, 21.977], [5.497, 5.761, 21.981], [3.932, 7.721, 19.438], [9.216, 7.421, 19.453], [9.333, 0.516, 21.494], [1.361, 4.012, 21.692], [9.372, 9.264, 23.445], [9.37, 2.264, 23.446], [8.029, 2.197, 19.523], [9.374, 5.761, 23.452], [7.482, 6.262, 16.394], [0.008, 5.832, 19.736], [1.386, 9.266, 17.876], [8.893, 4.02, 19.375], [6.611, 4.013, 21.69], [4.66, 2.855, 17.466], [10.221, 5.726, 15.961], [4.667, 5.204, 17.588], [4.082, 0.511, 21.496], [6.933, 5.761, 23.509], [4.123, 9.262, 23.454], [2.269, 7.271, 18.282], [6.533, 2.056, 17.972], [8.078, 0.512, 23.078], [2.684, 9.344, 19.523], [4.123, 5.759, 23.45], [8.082, 7.511, 23.08], [1.366, 7.511, 21.69], [2.829, 4.009, 23.08], [6.93, 2.263, 23.507], [6.613, 7.51, 21.692], [5.493, 2.263, 21.98], [6.932, 9.26, 23.507], [9.284, 0.607, 19.365], [7.096, 4.052, 18.173], [5.494, 9.26, 21.981], [0.063, 2.131, 19.79], [10.236, 9.266, 19.775], [0.244, 2.262, 21.977], [3.989, 2.677, 14.896], [8.081, 4.012, 23.08], [1.358, 0.511, 21.69], [1.467, 2.524, 18.28], [0.246, 5.762, 21.98], [5.422, 2.224, 19.804], [6.452, 6.018, 18.179], [4.088, 7.517, 21.499], [4.12, 2.261, 23.449], [10.239, 0.328, 17.459], [4.382, 2.033, 12.918], [10.244, 7.599, 17.614], [8.414, 9.036, 16.286], [10.17, 1.24, 14.702], [10.158, 3.49, 15.612], [4.681, 5.331, 14.953], [2.529, 0.896, 15.299], [7.744, 5.83, 12.666], [8.758, 0.486, 16.063], [1.705, 2.847, 16.336], [5.062, 7.72, 17.766], [3.756, 7.34, 15.808], [9.033, 7.489, 14.159], [10.274, 3.938, 17.901], [7.514, 7.95, 18.521], [3.813, 4.173, 16.012], [9.005, 7.169, 16.01], [6.176, 9.934, 14.152], [8.308, 2.241, 16.516], [7.749, 0.222, 18.072], [5.724, 8.634, 15.466]]}, "run_times": ["melt and quench of 2 cells with the learned potential PET-MAD, 64 runs (166 atoms): 2,098 to 5,606 s each on 4 vCPUs (AMD EPYC, Intel Xeon).", "r²SCAN relaxation, 128 runs (166 atoms): 123 to 838 s each on 16 vCPUs (AMD EPYC, Intel Xeon).", "HSE06 single point, 4 runs (166 atoms): 647 to 908 s each on 16 vCPUs (AMD EPYC, Intel Xeon)."]}